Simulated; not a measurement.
{"formula": "BaCo2F6", "space_group": "P-31m", "property": "relaxed structure and formation energy", "method": {"name": "r²SCAN+U (U = 2.3 eV on Co)", "program": "dft", "known_error": "On oxides and halides with a U in our tests, it missed measured formation enthalpies by 0.03 eV per atom and volumes by 1% on average. Its competing phases and elements may have used any of our builds. Put on one zero, their energies agreed within 0.13 meV per atom in nine of ten, but about one magnetic run in fifty ended in another state."}, "notes": ["The hull is built from a list of measured and predicted phases of these elements, in the same method. Most of those were relaxed by a learned potential and then loosely by DFT, which in a few left the potential's cell as it was.", "The energies of the metals with a U, and of O₂, F₂ and Cl₂, each have a shift that is fitted to measured formation enthalpies.", "In our tests on fluorides of Cr and Co, the method favoured the metal's higher valence by about 0.2 eV per metal atom, which bears on the energy above the hull.", "The formation energy is relative to bcc Ba, Co's fitted energy and F₂'s fitted energy.", "Our list of phases has no other structure of this formula, so none was compared.", "In our tests on five chlorides and bromides, the gap in r²SCAN with a U was up to 1.5 eV too narrow. We have tested no fluoride, whose gap may be several eV too narrow.", "r²SCAN+U can choose the wrong magnetic order, or give one to a crystal that really has none."], "caution": "Some of these results are doubtful; see the notes after them.", "values": {"formation_energy_eV_per_atom": -2.955, "energy_above_hull_meV_per_atom": 34, "band_gap_eV": 3.96, "gap_is_direct": false, "least_direct_gap_eV": 3.99, "density_g_per_cm3": 4.33, "volume_Å3_per_atom": 15.73, "magnetic_order": "ferromagnetic", "kind_of_order_is_decided_in_this_method": false, "net_moment_μB_per_formula_unit": 6.0, "dimensions_of_bonding": 3, "is_polar": false, "nearest_neighbours_Å": {"Co–F": 2.05, "Ba–F": 2.6}, "neighbours": {"Ba": "6 F at 2.60 Å [BaF₆ octahedron, angles 83 to 97°]", "Co": "6 F at 2.05 Å [CoF₆ octahedron, angles 80 to 94°]", "F": "2 Co at 2.05 Å (100° apart) and 1 Ba at 2.60 Å"}, "shortest_distances_of_other_pairs_Å": {"Co–Co": 3.13}, "lowest_mixture_of_other_formulas": [{"formula": "Ba2Co3F10", "space_group": "C2/m", "share_of_atoms": 0.833, "formation_energy_eV_per_atom": -3.114, "structure_is_from": "Alexandria"}, {"formula": "CoF2", "space_group": "P4_2/mnm", "share_of_atoms": 0.167, "formation_energy_eV_per_atom": -2.363, "structure_is_from": "the Materials Project"}], "energy_above_that_mixture_meV_per_atom": 34}, "structure": {"cell": {"a": 5.423, "c": 5.557}, "sites": [["Ba", "1a", 0, 0, 0], ["Co", "2d", "1/3", "2/3", 0.5], ["F", "6k", 0.368, 0, 0.3002]], "relaxed_in": "r²SCAN+U (U = 2.3 eV on Co)", "before_relaxation": {"source": "a calculated one from the Alexandria database", "space_group": "P-31m", "cell": {"a": 5.485, "c": 5.606}, "sites": [["Ba", "1a", 0, 0, 0], ["Co", "2d", "1/3", "2/3", 0.5], ["F", "6k", 0.3704, 0, 0.2988]]}}, "notes_on_the_results": {"notes": ["A learned potential took the relaxation's first steps, and DFT finished it. Its relaxation looked for no distortion of lower symmetry, except any that an order of spins or orbitals brings. A separate calculation of its harmonic phonons, in the same method, gave an imaginary mode. That may mean that the crystal would distort at 0 K, but in a metal or a magnet it can also be only an error of that calculation. These values are for the structure as given.", "Through its 6 F, Ba shares corners with 12 Co. Through its 6 F, Co shares edges with 3 Co, and corners with 6 Ba.", "The relaxed crystal is itself among the listed phases, one from Alexandria.", "The magnetic order is undecided, since the lowest states are too close to rank with confidence.", "Occupations of the d shells' natural orbitals, out of 1 for each spin, with U = 2.3 eV on Co: Co, majority 1.00 × 5 and minority 1.00 × 2, 0.09 × 2, 0.03.", "The electrons with a U may settle in several states, and this is the lowest that a search found in this cell.", "The band gap is indirect, from a point near k = (0.33, 0.33, 0.44) to Γ. Both edges of the gap belong to the minority spin. The least direct gap within one spin lies at Γ. Here k is in the reciprocal axes of the conventional cell."]}, "run_times": {"relaxation_and_ground_state": ["The learned potential PET-OMat, first guess at the structure, which DFT may not use (9 atoms): 13 s on 4 vCPUs (AMD EPYC).", "r²SCAN+U single point, 17 runs: from 5 s (9 atoms, 4×4×4 k-mesh, light settings) to 66 s (18 atoms, 196 k-points, spin-polarised) on 4 vCPUs, summing to 3.8 min.", "r²SCAN+U search for the lowest filling of the orbitals, 2 runs (9 atoms, 3×3×3 k-mesh, spin-polarised, light settings): 5 to 11 s each on 4 vCPUs.", "r²SCAN+U relaxation (9 atoms, 81 k-points, spin-polarised, 6 steps): 29 s on 4 vCPUs (Intel Xeon Platinum 8375C).", "r²SCAN+U single point with band energies, 3 runs (9 atoms, 392 k-points, spin-polarised): from 16 s (bands at 21 k-points) to 43 s (bands at 67 k-points) on 4 vCPUs (Intel Xeon), summing to 87 s.", "Together these used 25 vCPU-minutes."]}}